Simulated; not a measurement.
{"formula": "YWN3", "space_group": "Ama2", "property": "dielectric response", "method": {"name": "r²SCAN perturbation theory, at 0 K", "program": "dft"}, "notes": ["The indices and the reflectance, at normal incidence, hold well below the gap and above the vibrations, and the polarisability is by Clausius and Mossotti's relation. A single permittivity is a mean over directions, and the single index and the reflectance follow from the mean electronic permittivity. The principal indices are listed lowest first, and the birefringence is their spread.", "Tensors have x along a and y in the plane of a and b, and a Born tensor is that of the atom at its site's listed position, with a row for each direction of the field. An element's sites are numbered in the structure's order.", "The listed frequencies are harmonic, at Γ and transverse, with each degenerate set given once. Stability away from Γ wasn't calculated.", "The static permittivity is for a cell that keeps its shape, so it leaves out any part from a piezoelectric strain.", "The values leave out spin–orbit coupling.", "The remaining notes are on the crystal's structure and ground state.", "The gap in r²SCAN is typically 20 to 30% too narrow, by our tests."], "caution": "Some of these results are doubtful; see the notes after them.", "structure": {"cell": {"a": 3.746, "b": 14.556, "c": 5.427}, "sites": [["Y", "4b", 0.25, 0.1704, 0], ["W", "4b", 0.25, 0.4117, 0.0486], ["N", "4b", 0.25, 0.0553, 0.6384], ["N", "4b", 0.25, 0.3033, 0.2284], ["N", "4b", 0.25, 0.3827, 0.7273]], "relaxed_in": "r²SCAN", "starting_structure": "a calculated one from the Materials Project"}, "values": {"static_permittivity": 20.5, "electronic_permittivity": 6.74, "ionic_permittivity": 13.7, "refractive_index": 2.6, "principal_refractive_indices": [2.53, 2.537, 2.718], "birefringence": 0.188, "reflectance_below_the_gap": 0.197, "electronic_polarisability_Å3_per_formula_unit": 11.6, "static_permittivity_tensor": [[22.0, 0, 0], [0, 20.4, 0], [0, 0, 19.0]], "electronic_permittivity_tensor": [[7.39, 0, 0], [0, 6.43, 0], [0, 0, 6.4]], "born_charges_e": [{"site": "Y", "mean": 4.24, "tensor": [[4.04, 0, 0], [0, 3.9, 1.0], [0, -0.3, 4.79]]}, {"site": "W", "mean": 5.17, "tensor": [[6.95, 0, 0], [0, 4.7, 0.13], [0, -0.72, 3.85]]}, {"site": "N1", "mean": -3.43, "tensor": [[-6.17, 0, 0], [0, -3.08, -0.54], [0, -0.58, -1.05]]}, {"site": "N2", "mean": -3.26, "tensor": [[-2.65, 0, 0], [0, -4.05, 0.94], [0, 1.19, -3.09]]}, {"site": "N3", "mean": -2.71, "tensor": [[-2.17, 0, 0], [0, -1.48, -1.15], [0, -1.33, -4.49]]}], "infrared_active_frequencies_cm-1": [71, 107, 144, 154, 168, 179, 192, 274, 306, 317, 345, 400, 418, 489, 494, 544, 555, 595, 748, 781, 917, 954], "permittivity_that_each_adds": [1.07, 0.74, 0.1, 0.87, 2.12, 0.14, 1.14, 0.0, 0.0, 0.16, 3.39, 0.0, 0.04, 0.37, 1.07, 0.11, 0.15, 1.36, 0.54, 0.15, 0.1, 0.12], "other_optical_frequencies_cm-1": [109, 157, 381, 397, 814], "highest_polar_longitudinal_frequency_cm-1": 1000}, "ground_state": {"method": "r²SCAN", "program": "dft", "energy_above_hull_meV_per_atom": 35, "magnetic_order": "none"}, "notes_on_the_results": {"notes": ["The k-mesh may be coarse for the vibrations. It wasn't refined further, since a small error in their forces would change the static permittivity by under 4%.", "Of the 13.7 that the ions add to the mean permittivity, 3.39 comes from the vibration at 345 cm⁻¹ (kinetic energy 89% N), 2.12 from that at 168 cm⁻¹ (56% Y, 31% W and 13% N) and 1.36 from that at 595 cm⁻¹ (97% N). The lowest vibration that adds 0.1 or more is at 71 cm⁻¹ (51% W, 34% Y and 15% N), and adds 1.07. The polar vibrations' mean frequency, weighted by what each adds and taken over inverse squares, is 171 cm⁻¹.", "The lowest optical vibration's kinetic energy is 51% W, 34% Y and 15% N, and the highest one's 96% N.", "The remaining notes are on the crystal's structure and ground state.", "The crystal lies 35 meV per atom above another structure of this formula, one from our own calculations in space group Pnma."], "on_the_method": {"known_error": "In our tests against measurements, in r²SCAN, electronic permittivities over 5, in transition metals' compounds, were typically 16% too high (12 crystals), and static ones from 20 to 40 were 16% off (20, mostly measured at room temperature)."}}, "run_times": {"this_property": ["r²SCAN DFPT Γ-point phonons, permittivity and Born charges with their ground state (10 atoms, 96 k-points, further k-points of its own for the field's response): 54 s on 16 vCPUs (Intel Xeon)."]}}